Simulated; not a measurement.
{"formula": "AgBr", "space_group": "Fm-3m", "property": "sound speeds, the Debye temperature, and rough estimates of the thermal conductivity", "method": {"name": "Christoffel's equation for sound, starting from the crystal as relaxed in rVV10", "program": "VASP 6.6.1", "run_in": "rVV10", "by_quantity": ["Debye temperature, longitudinal speed of sound, transverse speed of sound: rVV10, from the elastic constants"], "in_general": "The elastic constants, from strained cells in the ground state's own method, give the speeds and the Debye temperature. Cahill's model gives the conductivity of a glass, and Slack's formula a rough one for the crystal, with no scattering calculated and the anharmonicity guessed from Poisson's ratio. In our test on 51 measured crystals, with r²SCAN's elastic constants, Slack's was typically off by a factor of 2.6, either way. The ground state's own program gives the stresses. Our own scripts fit the elastic constants to them, and apply the published formulas."}, "values": {"longitudinal_sound_speed_of_a_polycrystal_in_km/s": 3.07, "shear_sound_speed_of_a_polycrystal_in_km/s": 1.27, "Debye_mean_of_the_sound_speeds_in_km/s": 1.42, "highest_sound_speed_in_any_direction_in_km/s": 3.31, "lowest_sound_speed_in_any_direction_in_km/s": 1.06, "acoustic_impedance_of_a_polycrystal_in_MRayl": 19.2, "Debye_temperature_from_the_elastic_constants_in_K": 145, "least_lattice_thermal_conductivity_at_300_K_by_Cahill's_model_in_W/(m_K)": 0.36, "lattice_thermal_conductivity_at_300_K_by_Slack's_formula_in_W/(m_K)": 0.8}, "structure": {"cell": {"a": 5.843}, "sites": [["Ag", "4a", 0, 0, 0], ["Br", "4b", 0.5, 0.5, 0.5]], "relaxed_in": "rVV10", "starting_structure": "a measured one from the Crystallography Open Database"}, "notes_on_the_results": {"notes": ["Sound, from the elastic constants by VASP's rVV10: in a polycrystal 3.07 km/s lengthwise and 1.27 in shear, from a bulk modulus of 45.3 GPa, a shear modulus of 10.2 GPa and a density of 6.25 g/cm³. Its acoustic impedance is 19.2 MRayl.", "The three waves' speeds in km/s are 3.31, 1.06 and 1.06 along a. Over all directions they range from 1.06 to 3.31.", "Debye temperature: 145 K, from a mean speed of 1.42 km/s, which is over the single crystal's directions and weights the slowest waves most.", "Cahill's model gives 0.36 W/(m K) at 300 K for the conductivity that its lattice would have as a glass, which is roughly the least that it could have.", "Slack's formula gives 0.76 W/(m K) at 300 K, for 2 atoms in the primitive cell and a Grüneisen parameter of 2.58, which is only guessed from Poisson's ratio, 0.40. No scattering of phonons was calculated."]}, "run_times": {"this_calculation": ["The learned potential PET-OMat, finite-difference Hessian to precondition DFT's relaxation, 2 runs (2 atoms): 1 s each on 4 vCPUs (AMD EPYC).", "VASP, rVV10 relaxation in a fixed cell for the elastic constants, 2 runs (2 atoms, 1,024 k-points, 1 step): 40 to 47 s each on 16 vCPUs (AMD EPYC).", "Together these used 23 vCPU-minutes."]}}